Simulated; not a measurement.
{"formula": "Ti2RhAu6", "space_group": "C2/m", "property": "Bader charges", "method": {"name": "r²SCAN, with Bader's analysis of the density", "program": "our DFT code", "known_error": "In our tests on over 100 crystals, our DFT code's and VASP's mean charges of an element differed by 0.01 e in the median, and by about 0.3 e at most, in perchlorates, where our DFT code's match a calculation with all the electrons."}, "notes": ["Sites are numbered by element in the order of the structure's list, and are given only where an element's atoms differ by 0.05 e or more.", "A Bader charge is not an oxidation state: in a salt it's usually smaller, and in an alloy it also counts how the atoms share the space.", "Our own script averages the atoms' charges, and gives any maximum of the density on a bond between two like atoms of a non-metal or metalloid to those atoms.", "Electrons between the atoms, as in an electride, count as an atom's unless the density has a maximum there.", "The values leave out spin–orbit coupling."], "caution": "The crystal's structure or ground state is in some doubt; see the notes after the results.", "structure": {"cell": {"a": 12.732, "b": 3.793, "c": 6.602, "beta": 110.77}, "sites": [["Ti", "4i", 0.4451, 0, 0.6949], ["Rh", "2a", 0, 0, 0], ["Au", "4i", 0.1026, 0, 0.659], ["Au", "4i", 0.2189, 0, 0.3361], ["Au", "4i", 0.3392, 0, 0.0028]], "relaxed_in": "r²SCAN", "starting_structure": "a calculated one from the Alexandria database"}, "values": {"mean_charges_e": {"Ti": 1.59, "Rh": -0.43, "Au": -0.46}, "charges_of_unlike_sites_e": {"Au1": -0.59, "Au2": -0.45, "Au3": -0.34}, "mean_basin_volumes_Å3": {"Ti": 9.8, "Rh": 16.5, "Au": 18.8}}, "ground_state": {"method": "r²SCAN", "program": "our DFT code", "energy_above_hull_meV_per_atom": 53, "magnetic_order": "ferromagnetic", "kind_of_order_is_decided_in_this_method": false}, "notes_on_the_results": {"notes": ["The remaining notes are on the crystal's structure and ground state.", "DFT often gives a metal weak moments that the real one lacks, so this one's may not be real."]}, "run_times": {"this_property": ["Our DFT code, r²SCAN single point with Bader charges (9 atoms, 648 k-points, spin-polarised): 88 s on 16 vCPUs (AMD EPYC)."]}}